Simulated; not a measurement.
{"formula": "Li2SrGeSe4", "space_group": "I-42m", "property": "refractive index and optical absorption", "method": {"name": "r²SCAN by independent particles, moved to HSE06's gap, without excitons, local fields, phonons or spin–orbit coupling", "program": "dft", "known_error": "In our tests on 54 crystals with direct gaps over 1.2 eV, it missed the refractive index measured below the gap by 3% on average, while Abbe numbers were about a quarter too high, and absorption near the edge was often only half the measured."}, "notes": ["The onsets share the error of HSE06's gap. In our tests on 150 semiconductors to which it gave 1 to 4 eV, HSE06 missed the measured gap by 0.3 eV on average, and was up to about 1 eV too narrow in ionic ones.", "Coordinates of k are in the reciprocal axes of the conventional cell.", "The remaining notes are on the crystal's structure and ground state.", "The gap in r²SCAN is typically 20 to 30% too narrow, by our tests."], "values": {"refractive_index_at_long_wavelengths": 2.32, "electronic_permittivity": 5.38, "refractive_index_at_589_nm": 2.45, "refractive_index_at_589_nm_by_polarisation": {"across c": 2.47, "along c": 2.42}, "birefringence_at_long_wavelengths": 0.041, "birefringence_at_589_nm": 0.053, "abbe_number": null, "onset_of_direct_absorption_at_1_per_μm_eV": 3.34, "onset_above_band_gap_eV": 1.11, "onset_of_direct_absorption_at_10_per_μm_eV": 3.78, "direct_absorption_at_589_nm_per_μm": 0, "efficiency_of_an_ideal_solar_cell_0.5_μm_thick_by_direct_absorption_percent": 2.6}, "structure": {"cell": {"a": 6.917, "c": 8.12}, "sites": [["Li", "4d", 0, 0.5, 0.25], ["Sr", "2a", 0, 0, 0], ["Ge", "2b", 0, 0, 0.5], ["Se", "8i", 0.1976, 0.1976, 0.334]], "relaxed_in": "r²SCAN", "starting_structure": "a calculated one, made by putting other elements into a structure from the Materials Project or the Crystallography Open Database and relaxing it with the learned potential PET-OMat"}, "ground_state": {"method": "r²SCAN", "program": "dft", "energy_above_hull_meV_per_atom": 0, "magnetic_order": "none"}, "notes_on_the_results": {"notes": ["Every transition is moved up by 0.53 eV, which makes the least direct gap 2.22 eV, as in HSE06. That is also its band gap.", "The transition across r²SCAN's least direct gap, at the zone-boundary point k = (0, 0, 1), is forbidden or nearly so: its Kane energy 2|p|²/m is under 0.01 eV. The first transition at that point whose mean Kane energy is 1 eV or more lies 2.45 eV higher.", "Direct absorption that is under 1 per μm, but can still matter in a thick piece, begins at the least direct gap of 2.22 eV.", "Some polarisation reaches 1 per μm at 3.30 eV, and at 3.45 eV all of them do, a spread of 0.15 eV. By axis, it is first reached at 3.30 eV across c and 3.45 eV along c.", "Up to 9 eV, the mean ε₂, smoothed by 0.1 eV, has peaks of 6.5 at 4.2 eV and 11 at 6.1 eV.", "The mean index rises by 0.1138 from 656 to 486 nm, for an Abbe number of 12.8, which doesn't count, since the crystal absorbs at or near those wavelengths.", "Sunlight (AM1.5G) offers 10.2 mA/cm² above the band gap of 2.22 eV, of which a film 500 nm thick on a mirror, with no reflection at its front, absorbs 1.5. With only the radiative loss of a perfect absorber with that gap, a film's efficiency would be 2.6%."]}, "run_times": {"this_property": ["HSE06 single point with band energies (8 atoms, 75 k-points, bands at 1 k-point): 20 s on 16 vCPUs (Intel Xeon).", "r²SCAN single point with independent-particle optics (8 atoms, 5×5×5 k-mesh, 89 bands, k·p interpolation between the k-points): 82 s on 4 vCPUs (Intel Xeon).", "r²SCAN single point with independent-particle optics (8 atoms, 5×5×5 k-mesh, 1 k-point for the optics, 20 empty bands): 23 s on 4 vCPUs (Intel Xeon).", "Together these used 12 vCPU-minutes."]}}